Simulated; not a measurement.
{"formula": "Sr2BiTaO6", "space_group": "C2/m", "property": "band gap under pressure", "method": {"name": "r²SCAN, from cells of slightly less and more volume with the shape and atoms relaxed, at 0 K", "program": "dft", "known_error": "In our tests of r²SCAN on nine mostly stiff crystals without moments, the gap's dE/d ln V was on average 1.0 eV from the measured one and its dE/dP 7 meV per GPa, though a soft crystal's error per GPa can be many times that."}, "notes": ["The slopes leave out spin–orbit coupling, which can change them.", "The remaining notes are on the crystal's structure and ground state.", "With spin–orbit coupling a gap in r²SCAN is usually too narrow, so it needn't be nearer the real one than the gap without."], "structure": {"cell": {"a": 10.141, "b": 5.917, "c": 5.974, "beta": 124.45}, "sites": [["Sr", "4i", 0.2465, 0, 0.7284], ["Bi", "2a", 0, 0, 0], ["Ta", "2d", 0, 0.5, 0.5], ["O", "4i", 0.2747, 0, 0.1713], ["O", "8j", 0.0597, 0.2647, 0.3338]], "relaxed_in": "r²SCAN", "starting_structure": "a calculated one, made by putting other elements into a structure from the Materials Project or the Crystallography Open Database and relaxing it with the learned potential PET-OMat"}, "values": {"gap_slope_with_pressure_meV_per_GPa": -26.0, "gap_slope_with_log_volume_eV": 3.58, "least_direct_gap_slope_with_log_volume_eV": 3.74, "hydrostatic_bulk_modulus_GPa": 138}, "ground_state": {"method": "r²SCAN", "program": "dft", "energy_above_hull_meV_per_atom": 46, "band_gap_eV": 2.71, "band_gap_with_spin_orbit_eV": 2.15, "magnetic_order": "none"}, "notes_on_the_results": {"notes": ["With 2% less and more volume (steps of 0.02 in ln V), and the shape and atoms relaxed, the pressure changes by +2.87 and −2.64 GPa, which is a bulk modulus of 138 GPa. Each 1% of volume changes a by 0.36%, b by 0.41% and c by 0.22%, and the angles too.", "The r²SCAN gap changes by −75 meV when squeezed and by +68 meV when stretched, so dE/d ln V is 3.58 eV and dE/dP is −26.0 meV per GPa.", "The least direct gap changes by −78 meV when squeezed and by +72 meV when stretched, so its dE/d ln V is 3.74 eV and its dE/dP is −27.2 meV per GPa.", "The remaining notes are on the crystal's structure and ground state.", "Without spin–orbit coupling, a wide gap in r²SCAN of an oxide of Bi is typically within about 10% of the measured edge of absorption."]}, "run_times": {"this_property": ["r²SCAN relaxation in a fixed cell, 7 runs (10 atoms, 294 k-points): from 8 s (1 step) to 17 s (4 steps) on 16 vCPUs (AMD EPYC), summing to 87 s.", "r²SCAN single point with band energies, 3 runs (10 atoms, 4×4×4 k-mesh): from 14 s (bands at 74 k-points) to 14 s (bands at 73 k-points) on 4 vCPUs (AMD EPYC), summing to 42 s.", "Together these used 26 vCPU-minutes."]}}